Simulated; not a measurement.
{"formula": "SmZn", "space_group": "Pm-3m", "property": "magnetic ground state among collinear orders", "method": {"name": "r²SCAN", "program": "our DFT code", "known_error": "On metals with no moment on V to Ni or in an f shell in our tests, it told rightly whether a magnet has a net moment or is an antiferromagnet in 4 of 7, gave moments to 7 of 18 that have no magnetic order, and made weak magnets' moments several times too large. Its competing phases and elements may have used one too. Put on one zero, their energies agreed within 0.13 meV per atom in nine of ten, but about one magnetic run in fifty ended in another state."}, "notes": ["The moments are spins alone, and a site's is that within a sphere whose radius is about 0.4 of its atom's shortest bond.", "The polarisation is averaged over about 0.1 eV.", "Sm is calculated as trivalent, with its 4f electrons held in the core, so their moment and levels are left out. Its PAW file is pslibrary's, regenerated with an added f projector that was set by agreement with VASP."], "caution": "Some of these results are doubtful; see the notes after them.", "values": {"magnetic_order_without_4f_moments": "ferromagnetic", "kind_of_order_is_decided_in_this_method": false, "net_moment_without_4f_moments_μB_per_formula_unit": 0.21, "magnetisation_without_4f_moments_T": 0.05, "site_moments_without_4f_moments_μB": {"Sm": 0.08}, "spin_polarisation_at_fermi_level_percent_without_4f_moments": 10, "list_of_orders": [{"order": "parallel spins", "energy_meV_per_magnetic_atom": 0}, {"order": "no moments", "energy_meV_per_magnetic_atom": 3.9}]}, "structure": {"cell": {"a": 3.619}, "sites": [["Sm", "1a", 0, 0, 0], ["Zn", "1b", 0.5, 0.5, 0.5]], "relaxed_in": "r²SCAN", "starting_structure": "a measured one from the Crystallography Open Database"}, "ground_state": {"method": "r²SCAN", "program": "our DFT code", "energy_above_hull_meV_per_atom": 0}, "notes_on_the_results": {"notes": ["By their coarse meshes of k-points, the list's energies can be several meV off.", "Its only moments lie outside the 4f shells of Sm. The real crystal's order would be set by the 4f moments, which are left out.", "The magnetic order is undecided, since the lowest states are too close to rank with confidence. The values are for one of them. DFT often gives a metal weak moments, outside its 4f shells, that the real one lacks, so this one's may not be real.", "No state is clearly lower than this one, of those found from five collinear starts. The list's distances and energies, per Sm, are from rougher runs with fewer k-points, on the structure relaxed from parallel spins. With the two compared states relaxed and with the full k-points, the best other state lies 0.4 meV per Sm higher. One rougher run, whose opposed spins are slight within the atomic spheres, ended 2.4 meV per Sm above parallel spins, and isn't counted among the other states."]}}